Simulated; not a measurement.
{"series": "Sc at the interfaces of Cu (fcc)", "what_changes": "the other material or the faces that meet", "about": "These values are gathered from the members' own records, and the series may have further members that aren't given here. A pair of members is compared in the methods that have both. The methods disagree on it if two put it in opposite orders, each by more than any stated margin, and it's otherwise too close to tell if one is within that margin. Signs are counted likewise. A percentage is null where the mean size is within the margin. Agreement between methods doesn't show that they're right.", "quantities": [{"quantity": "segregation energy, in eV: the guest's lowest form at the interface less its lowest in the bulk, so negative where it's bound", "methods_and_checks": ["r²SCAN relaxations, from a learned potential's search, with the other methods as single points on those structures, scaled to their own lattices. They're at 0 K, with one guest in a small periodic cell. In our tests on 6 cases at interfaces, twice the area moved the lowest segregation energy by 0.04 eV on average (8% of the mean size, and at most 0.11 eV), and the change in the work of separation by 0.07 eV on average (8% of the mean size, and at most 0.18 eV). Harder searches on other potentials found a form over 0.05 eV lower, in the bulk or at the interface, in none of 20 random cases, and on the faces in 4 of 20. None of those tests had a compound wire or SiO2. Too few measurements could be compared to pass or fail our segregation energies at interfaces. Against the only one, a loosely measured enthalpy at Al's interface with Al₂O₃, r²SCAN bound the guest too weakly, by 57% of the measured size."], "members": [{"member": "coincidence interface of Cu(111) with Al-terminated α-Al2O3(0001)"}, {"member": "coincidence interface of Cu(111) with N-terminated TiN(111)", "note": "In its lowest form at the interface the two sides have sheared by 0.5 Å, which one atom couldn't do to a wide interface, so its energy depends on the cell's coverage.", "r²SCAN": -2.46, "PBEsol": -2.48, "RPBE": -2.51}, {"member": "coincidence interface of Cu(111) with β-Si3N4(0001)", "r²SCAN": -1.54, "PBEsol": -1.38, "RPBE": -1.45}, {"member": "coincidence interface of Cu(111) with Ru(0001)", "r²SCAN": -0.7, "PBEsol": -0.65, "RPBE": -0.64}, {"member": "coincidence interface of Cu(111) with bcc Ta(110)", "r²SCAN": -0.29, "PBEsol": -0.29, "RPBE": -0.34}]}, {"quantity": "change in the ideal work of separation, in eV for each guest, when the interface is parted into two free faces, with the guest on the face of the wire", "methods_and_checks": ["r²SCAN relaxations, from a learned potential's search, with the other methods as single points on those structures, scaled to their own lattices. They're at 0 K, with one guest in a small periodic cell. In our tests on 6 cases at interfaces, twice the area moved the lowest segregation energy by 0.04 eV on average (8% of the mean size, and at most 0.11 eV), and the change in the work of separation by 0.07 eV on average (8% of the mean size, and at most 0.18 eV). Harder searches on other potentials found a form over 0.05 eV lower, in the bulk or at the interface, in none of 20 random cases, and on the faces in 4 of 20. None of those tests had a compound wire or SiO2. This sort missed its lab check, of the sign of a guest's effect on adhesion. With the guest in the lowest form that counted on either face, r²SCAN (in some cases r²SCAN+rVV10) had the right sign in 12 of 13 cases where it lowers a measured adhesion, and in 6 of 11 where it raises one (3 of 11 before we found values on oxides' faces unsound, and stopped counting them). With the guest kept on the wire's face those were 9 of 13 and 9 of 11. Most of the measurements are loose, and a bare face can be far more reactive than a real one."]}, {"quantity": "change in the ideal work of separation, in eV for each guest, when the interface is parted into two free faces, with the guest on the face of the other material", "methods_and_checks": ["r²SCAN relaxations, from a learned potential's search, with the other methods as single points on those structures, scaled to their own lattices. They're at 0 K, with one guest in a small periodic cell. In our tests on 6 cases at interfaces, twice the area moved the lowest segregation energy by 0.04 eV on average (8% of the mean size, and at most 0.11 eV), and the change in the work of separation by 0.07 eV on average (8% of the mean size, and at most 0.18 eV). Harder searches on other potentials found a form over 0.05 eV lower, in the bulk or at the interface, in none of 20 random cases, and on the faces in 4 of 20. None of those tests had a compound wire or SiO2. This sort missed its lab check, of the sign of a guest's effect on adhesion. With the guest in the lowest form that counted on either face, r²SCAN (in some cases r²SCAN+rVV10) had the right sign in 12 of 13 cases where it lowers a measured adhesion, and in 6 of 11 where it raises one (3 of 11 before we found values on oxides' faces unsound, and stopped counting them). With the guest kept on the wire's face those were 9 of 13 and 9 of 11. Most of the measurements are loose, and a bare face can be far more reactive than a real one."], "members": [{"member": "coincidence interface of Cu(111) with N-terminated TiN(111)", "note": "In its lowest form at the interface the two sides have sheared by 0.5 Å, which one atom couldn't do to a wide interface, so its energy depends on the cell's coverage. ", "r²SCAN": -2.07, "RPBE": -1.1}, {"member": "coincidence interface of Cu(111) with β-Si3N4(0001)", "note": "The clean Cu parts more easily within itself, so this isn't where the joint would break, and its own atoms may also gain by staying on the other face. So its faces are metastable, and the value of a guest that disturbs them is unsure by up to about 0.7 eV. The bare Si3N4 is rough and soft. "}, {"member": "coincidence interface of Cu(111) with Ru(0001)", "note": "The clean Cu parts more easily within itself, so this isn't where the joint would break, and its own atoms may also gain by staying on the other face.", "r²SCAN": -0.38, "PBEsol": -0.38, "RPBE": -0.15}, {"member": "coincidence interface of Cu(111) with bcc Ta(110)", "note": "The clean Cu parts more easily within itself, so this isn't where the joint would break, and its own atoms may also gain by staying on the other face.", "r²SCAN": 0.29, "PBEsol": 0.41}]}]}